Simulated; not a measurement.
{"formula": "Sr3PdGa10O20", "space_group": "C2/m", "property": "vacancy", "of": {"defect": "Sr vacancy", "site": ["Sr", "2a", 0, 0, 0], "charge": 0}, "method": {"name": "r²SCAN supercell, relaxed in a fixed cell", "program": "dft", "known_error": "In 25 pure metals the vacancy's energy was 0.3 eV from the measured one on average and up to 1.1 eV off, and five vacancies other than O's in compounds with a gap were 0.2 to 1.1 eV too low; no alloy or metallic compound was checked, and of magnetic compounds only two oxides, whose O vacancies were 0.3 and 0.9 eV too high."}, "notes": ["It is in a supercell of 102 atoms that repeats every 11.6 Å.", "In the compound the chemical potential of Sr is at most its element's, and wherever it is lower, the vacancy costs less by as much.", "Only the neutral defect was calculated, though in a crystal with a gap a charged one may cost less.", "An element's sites are numbered in the order in which the structure lists them.", "The remaining notes are on the crystal's structure and ground state.", "In our tests on compounds of Rh, Ir, Pd, Pt or Au with oxygen or a halogen, the gap in r²SCAN was typically 30 to 50% narrower than HSE06's, which may itself be too wide."], "caution": "Some of these results are doubtful; see the notes after them.", "values": {"formation_energy_with_its_atom_put_in_its_element_eV": 9.54, "the_same_with_no_atom_moved_eV": 11.06, "element_as": "fcc Sr (space group Fm-3m, ferromagnetic in r²SCAN, unlike the real metal; the moments lower that metal by about 8 meV per Sr atom)", "change_of_net_moment_muB": null}, "structure": {"cell": {"a": 15.509, "b": 11.621, "c": 5.153, "beta": 108.75}, "sites": [["Sr", "2a", 0, 0, 0], ["Sr", "4i", 0.2749, 0, 0.291], ["Pd", "2b", 0, 0.5, 0], ["Ga", "4h", 0, 0.3672, 0.5], ["Ga", "8j", 0.1385, 0.2838, 0.168], ["Ga", "8j", 0.1424, 0.1361, 0.6549], ["O", "4i", 0.0943, 0, 0.4948], ["O", "4i", 0.4326, 0, 0.6019], ["O", "8j", 0.0752, 0.382, 0.8876], ["O", "8j", 0.0802, 0.2528, 0.4248], ["O", "8j", 0.1408, 0.1407, 0.011], ["O", "8j", 0.2407, 0.3632, 0.3493]], "relaxed_in": "r²SCAN", "starting_structure": "a guess, made by putting other elements into another crystal's structure, and relaxing or resizing it with learned potentials"}, "ground_state": {"method": "r²SCAN", "program": "dft", "energy_above_hull_meV_per_atom": 0, "magnetic_order": "none"}, "notes_on_the_results": {"notes": ["Of the sites that DFT relaxed, the cheapest is Sr1.", "Relaxing moves the nearest atoms: 6 O by 0.36 Å outwards on average. The distances that shorten by 0.4 Å or more, to under 3.6 Å, are 2 O–Sr from 3.37 to 2.65 Å.", "It has no moment. A state with 2.0 μB lies 0.41 eV lower in this cell. It was set aside, since it lies higher once each has its estimated correction for band filling. That estimate is rough for such a vacancy, so its moment is unsure. The crystal's gap in r²SCAN is 2.45 eV, and the vacancy leaves 2.0 holes in the valence band or near it. Further empty levels lie down to about 0.3 eV under the conduction band. Electrons or holes crowd the band of so small a cell, and an estimate of that, 0.66 eV, has been taken off the energy. Even so, the vacancy's energy can lie 0.5 eV from a lone one's.", "Many real oxides, nitrides and halides trap a hole on one or two anions beside a cation's vacancy, and a functional without exact exchange tends to spread it. So such a vacancy's empty levels may lie much deeper in the gap, and nothing here shows that it is a shallow acceptor.", "A learned potential (PET-OMat) gave DFT its first guesses. It also pushed the atoms around this vacancy to look for other minima, and the lowest that it reached in that way led DFT to a higher form. From the undistorted crystal, DFT reached the same energy. Six further starting structures for DFT had a new bond between two of the vacancy's anions. Those gave no clearly lower form. Also relaxed: Sr1 from a pushed guess, 0.12 eV higher (its largest move is O's 0.53 Å and its shortest new contact is O–Sr at 2.73 Å); Sr2 from its first guess, 0.16 eV higher (its largest move is O's 0.83 Å and its shortest new contact is O–Sr at 2.65 Å); Sr2 from a starting structure with bonded anions, 1.36 eV higher (its largest move is O's 1.23 Å and its shortest new contact is O–O at 1.45 Å); Sr2 from a starting structure with bonded anions, 1.68 eV higher; Sr2 from a starting structure with bonded anions, 2.22 eV higher; Sr2 from a starting structure with bonded anions, 2.31 eV higher; Sr1 from a starting structure with bonded anions, 2.39 eV higher; Sr1 from a starting structure with bonded anions, 2.65 eV higher."]}, "run_times": {"this_property": ["The learned potential PET-OMat, relaxations of a supercell with a vacancy (101 atoms, 2 defect positions): 5.7 min on 16 vCPUs (AMD EPYC).", "r²SCAN relaxation in a fixed cell, 19 runs (4 k-points): from 30 s (101 atoms, 6 steps) to 1.7 min (101 atoms, spin-polarised, 14 steps) on 16 vCPUs (AMD EPYC), summing to 20 min.", "r²SCAN single point, 30 runs: from 11 s (34 atoms, 48 k-points) to 53 s (101 atoms, 4 k-points, spin-polarised) on 16 vCPUs (AMD EPYC), summing to 20 min.", "r²SCAN single point (34 atoms, 12 k-points): 11 s on 4 vCPUs (AMD EPYC).", "Together these used 12 vCPU-hours.", "Its runs, timed or not, include those on the perfect crystal, but not any shared ones behind its element's energy."]}}